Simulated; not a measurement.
{"formula": "Sr2AgGa2", "space_group": "C2/m", "property": "plasma frequency and Fermi velocity", "method": {"name": "r²SCAN", "program": "The DFT code and BoltzTraP2 26.3.1", "known_error": "In our tests on 28 metals, its plasma frequencies missed the measured ones by 13% in the median and were mostly too high, most of all in the magnets Fe and FeSn, at 1.7 and 2.6 times the measured."}, "notes": ["BoltzTraP2 interpolated the bands from 4838 irreducible k-points. The sums over the Fermi surface are at 300 K, without spin–orbit coupling. The plasma frequency is Drude's, unscreened. All electrons are taken to have one mean free path λ, which isn't calculated. Correlations that make electrons heavier are left out."], "structure": {"cell": {"a": 11.14, "b": 4.785, "c": 11.558, "beta": 116.94}, "sites": [["Sr", "4i", 0.0897, 0, 0.3862], ["Sr", "4i", 0.3044, 0, 0.8392], ["Ag", "4i", 0.3976, 0, 0.1599], ["Ga", "4i", 0.0632, 0, 0.9337], ["Ga", "4i", 0.3933, 0, 0.3959]], "relaxed_in": "r²SCAN", "starting_structure": "a calculated one from the Alexandria database"}, "values": {"plasma_frequency_eV": 2.58, "rms_fermi_velocity_1e5_m_per_s": 3.9, "resistivity_times_mean_free_path_1e-16_ohm_m2": 30.6, "lowest_plasma_frequency_eV": 1.86, "highest_plasma_frequency_eV": 3.29, "resistivity_times_mean_free_path_along_best_axis_1e-16_ohm_m2": 18.6, "resistivity_times_mean_free_path_along_worst_axis_1e-16_ohm_m2": 56.7}, "ground_state": {"method": "r²SCAN", "program": "dft", "energy_above_hull_meV_per_atom": 57, "magnetic_order": "none"}, "notes_on_the_results": {"notes": ["The plasma frequency is 3.29 eV along b, 2.39 at 15° from c and 1.86 at 15° from the normal to the bc plane, with a root mean square of 2.58. On their own k-mesh, these sums have 0.46 states per eV and atom at the Fermi level.", "The resistivity times λ is 18.6 × 10⁻¹⁶ Ω m² along b, 37.3 at 14° from c and 56.7 at 14° from the normal to the bc plane, with a harmonic mean of 30.6."]}, "run_times": {"this_property": ["r²SCAN single point with band energies, 11 runs (10 atoms, 192 k-points): from 15 s (bands at 82 k-points) to 2.5 min (bands at 1,613 k-points) on 16 vCPUs, summing to 9.7 min.", "BoltzTraP2, band interpolation and Boltzmann transport, 4 runs (10 atoms, 7 bands): from 3 s (82 irreducible k-points) to 10 s (1,639 irreducible k-points) on 4 vCPUs (Intel Xeon), summing to 20 s.", "BoltzTraP2, band interpolation and Boltzmann transport (10 atoms, 7 bands, 4,838 irreducible k-points): 73 s on 32 vCPUs (AMD EPYC).", "Together these used 3.3 vCPU-hours."]}}